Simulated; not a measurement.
{"formula": "BaMnSe3", "space_group": "C2/c", "property": "band gap and magnetic moments under pressure", "method": {"name": "r²SCAN+rVV10, from cells of slightly less and more volume with the shape and atoms relaxed, at 0 K", "program": "dft", "known_error": "In our tests of r²SCAN on nine mostly stiff crystals without moments, the gap's dE/d ln V was on average 1.0 eV from the measured one and its dE/dP 7 meV per GPa, though a soft crystal's error per GPa can be many times that, and those tests say nothing of a magnet's slopes."}, "notes": ["The remaining notes are on the crystal's structure and ground state.", "r²SCAN+rVV10 can choose the wrong magnetic order, or give one to a crystal that really has none."], "caution": "Some of these results are doubtful; see the notes after them.", "structure": {"cell": {"a": 6.94, "b": 11.936, "c": 6.115, "beta": 97.02}, "sites": [["Ba", "4e", 0, 0.3296, 0.25], ["Mn", "4a", 0, 0, 0], ["Se", "4e", 0, 0.8345, 0.25], ["Se", "8f", 0.2476, 0.0797, 0.2839]], "relaxed_in": "r²SCAN+rVV10", "starting_structure": "a calculated one from the Open Quantum Materials Database"}, "values": {"gap_slope_with_pressure_meV_per_GPa": null, "gap_slope_with_log_volume_eV": null, "least_direct_gap_slope_with_log_volume_eV": null, "log_moment_slope_with_log_volume": 0.38, "hydrostatic_bulk_modulus_GPa": 43.3}, "ground_state": {"method": "r²SCAN+rVV10", "program": "dft", "energy_above_hull_meV_per_atom": 26, "band_gap_eV": 0.06, "magnetic_order": "antiferromagnetic"}, "notes_on_the_results": {"notes": ["With 1% less and more volume (steps of 0.01 in ln V), and the shape and atoms relaxed, in the same magnetic order, the pressure changes by +0.44 and −0.42 GPa, which is a bulk modulus of 43.3 GPa. Each 1% of volume changes a by 0.35%, b by 0.32% and c by 0.37%, and the angles too.", "The r²SCAN+rVV10 gap falls under 0.05 eV, which counts as none, when squeezed, so no slope is given. From the squeezed cell to the stretched one, the conduction bands begin 0.043, 0.064 and 0.085 eV above the top of the valence bands.", "The integral of the spin density's size, which is 0.79 μB per atom, changes by −0.38% when squeezed and by +0.37% when stretched, so d ln m/d ln V is 0.38.", "Its elastic constants didn't settle whether the structure is mechanically stable, and these results are for it with its symmetry kept.", "The remaining notes are on the crystal's structure and ground state.", "Calculated moments can open a gap as narrow as this crystal's in one that is really a metal, as r²SCAN's do in TaSe₂, though a real gap may also be wider."]}, "run_times": {"this_property": ["r²SCAN+rVV10 relaxation in a fixed cell, 9 runs (20 atoms, 80 k-points, spin-polarised): from 30 s (1 step) to 59 s (3 steps) on 16 vCPUs, summing to 6.3 min.", "r²SCAN+rVV10 single point with band energies, 3 runs (20 atoms, 80 k-points, spin-polarised): from 72 s (bands at 115 k-points) to 1.8 min (bands at 178 k-points) on 16 vCPUs (Intel Xeon), summing to 4.5 min.", "Together these used 2.9 vCPU-hours."]}}